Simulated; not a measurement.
{"material": "amorphous SiO₂/largely crystalline HfO₂ with an oxide layer of 75% Sr and 25% B", "family": "dipole layers between amorphous silica and largely crystalline hafnia", "design": {"dopant": "B", "codopant": "Sr", "share": 75}, "added_cations_1e14_per_cm2": {"B": 1.81, "Sr": 5.44}, "method": "Learned potentials made this structure. NEP89 quenched the two films, and PET-MAD relaxed them, and then, with every mass set to 25 u, melted the middle of the stack at 5000 K, held it at 3200 K for 4.5 ps, cooled it to 1400 K in 9 ps and then to 100 K, and relaxed it. r²SCAN at 500 eV (PAW, Γ point, dipole correction) then relaxed it for up to 12 steps, towards 0.12 eV/Å. Atoms tagged 0 stayed where the potentials put them, and those tagged 2 moved as one body. The undoped stacks' and crystalline oxides' values were calculated beforehand in the DFT code, with the same PAW files. A threshold shift is the vacuum step of a blank, which is the same stack with a layer of HfO₂, less this stack's.", "check_against_measurements": "This method missed its check: for six elements, differences between mean shifts were 0.32 V off, where 0.25 was allowed and predicting no change gives 0.44. That supports a large change's direction, and not its size. The other quantities are unchecked. No measured shift was compared for B. Measured with Sr alone, in other stacks: the most negative of five caps of unknown dose (Kirsch et al., Applied Physics Letters, 2008), whose shifts were 0.25 to 0.6 V in size (Sivasubramani et al., VLSI Symposium 2007).", "limits": "There is no silicon channel, gate metal or fixed charge, and the layer was put at the interface by hand. The potentials have no explicit long-range electrostatics. PET-MAD's energies favour large dipoles more than r²SCAN's do, so it probably exaggerates differences between layers. The slab's free faces can set its gap. The melt's height is fixed by an assumed volume for each oxide, which the added thickness mostly repeats.", "note": "This is one small glass. Its step scatters from glass to glass by 0.6 to 1.2 V, depending on the layer, so only the mean of many is a prediction. A state's shares are as the DFT code divides it among the atoms, and another division would give other shares.", "zero_of_the_shifts": "The blank only adds HfO₂ to HfO₂, which should shift nothing, yet its vacuum step lies 0.26 ± 0.05 V from that of the stack with no layer, for an unknown cause. So the zero of these shifts is unsure by about that much, and those from the blank were mostly more negative than the measured ones.", "threshold_shift_of_all_cells_V": {"mean": -0.932, "standard_error": 0.089, "cells": 127, "mean_from_the_stack_with_no_layer": -0.661}, "r2SCAN": {"vacuum_step_hafnia_less_silica_eV": -0.644, "slab_gap_eV": 4.108, "highest_filled_state_shares": {"O": 0.93, "Si": 0.01, "Hf": 0.02, "Sr": 0.03, "B": 0.01}, "lowest_empty_state_shares": {"O": 0.4, "Si": 0.0, "Hf": 0.59, "Sr": 0.01, "B": 0.0}, "threshold_shift_V": -0.123, "largest_force_left_eV_per_angstrom": 0.097, "dopants": {"B": {"effective_coordination_number": 2.93, "oxygen_bond_angstrom": 1.375, "share_of_its_oxygens_on_Si": 0.33, "share_of_its_oxygens_on_Hf": 0.67}, "Sr": {"effective_coordination_number": 5.33, "oxygen_bond_angstrom": 2.522, "share_of_its_oxygens_on_Si": 0.74, "share_of_its_oxygens_on_Hf": 0.37}}, "Si_O_Si_bridges": 42, "oxygens_on_one_Si": 13, "O_O_bonds": 0}, "structure_from_the_learned_potentials": {"cell_angstrom": [10.5, 10.5, 29.0], "elements": "O Si Si O O Si Si O O Si O O O O O O Si Si O O O O O Si O O O O O Si O O Si Si Si O O O O O Si O Si O O Si O Si O O O O O O Si Si Si O Si O Si O O O O O Si Si Si O O O O O Hf O O O O O Hf O Hf O Hf O O O O Hf O O O O O Hf O Hf Hf O Hf O O Hf Hf O O O O Hf O O Hf O O Hf Hf O Hf Hf O Hf Hf O O O Hf O O O O Hf O Hf O O Hf Hf O O O O O O O O O Sr O B Sr Sr O O B Sr Sr Sr O O O", "tags": "10001001011011011111001100001111101001110010110010011001110010110010011122221221212122121122222112222121121211221221121211111121211221122211111111111111111111111", "positions_angstrom": [[1.619, 2.768, 10.874], [0.858, 0.258, 6.536], [0.683, 7.931, 6.188], [0.767, 7.976, 7.818], [7.021, 2.508, 13.355], [5.648, 7.048, 6.442], [1.409, 3.101, 6.601], [5.119, 2.147, 10.064], [6.904, 7.275, 5.39], [5.534, 3.681, 10.059], [0.641, 0.162, 11.95], [8.52, 2.298, 8.063], [5.029, 6.935, 13.734], [6.927, 8.905, 9.527], [2.857, 6.079, 7.908], [4.52, 9.816, 9.57], [0.805, 6.889, 14.55], [7.358, 3.508, 12.169], [8.611, 7.718, 11.386], [2.133, 9.042, 9.982], [10.346, 3.455, 6.342], [1.143, 9.414, 5.654], [9.831, 8.928, 17.312], [9.932, 10.398, 10.983], [4.306, 6.373, 5.786], [8.108, 4.556, 6.842], [7.948, 8.412, 7.475], [8.141, 2.042, 5.59], [8.551, 10.095, 11.8], [8.982, 2.516, 9.619], [9.995, 3.796, 9.584], [1.727, 5.178, 9.905], [8.339, 8.605, 12.787], [8.178, 8.204, 5.854], [5.506, 7.818, 12.484], [1.36, 10.481, 8.058], [1.685, 6.778, 5.66], [4.277, 4.569, 9.554], [4.275, 8.755, 11.89], [0.836, 8.403, 14.009], [8.206, 0.493, 6.144], [6.148, 6.028, 7.59], [8.872, 5.625, 13.762], [6.993, 0.261, 7.238], [0.025, 5.806, 13.603], [3.706, 8.666, 10.315], [1.627, 2.932, 8.188], [8.802, 3.104, 6.667], [10.094, 9.262, 9.796], [5.395, 8.51, 7.172], [6.852, 3.969, 9.093], [9.773, 1.176, 9.967], [3.728, 7.064, 10.082], [9.749, 0.4, 6.658], [2.838, 5.842, 6.314], [1.122, 3.689, 9.693], [7.477, 7.461, 10.26], [6.18, 7.054, 11.201], [6.639, 9.308, 7.907], [1.596, 1.596, 5.968], [10.002, 7.342, 17.369], [2.412, 4.269, 6.028], [8.23, 7.134, 13.765], [7.992, 2.579, 10.923], [9.667, 7.594, 5.664], [8.064, 9.692, 5.149], [3.177, 5.724, 9.423], [0.899, 9.18, 8.909], [7.376, 5.182, 8.159], [7.99, 6.282, 9.244], [10.341, 6.816, 15.87], [6.013, 4.175, 11.536], [4.609, 6.58, 22.04], [4.279, 8.33, 23.851], [3.13, 10.08, 23.425], [7.087, 4.83, 23.804], [8.539, 6.761, 17.746], [9.532, 8.333, 23.848], [7.13, 10.084, 21.845], [8.318, 2.864, 17.88], [0.466, 1.33, 22.318], [0.722, 1.155, 20.214], [5.723, 4.83, 22.326], [0.697, 8.665, 20.173], [3.133, 3.08, 23.422], [1.835, 4.836, 23.801], [3.289, 1.604, 19.573], [7.136, 6.574, 21.843], [0.757, 4.779, 20.256], [6.931, 10.14, 19.656], [4.606, 3.08, 22.032], [4.605, 10.083, 22.04], [9.857, 6.584, 22.035], [1.834, 1.33, 23.791], [9.531, 4.836, 23.851], [4.166, 6.622, 15.515], [6.483, 0.027, 17.728], [8.386, 6.581, 23.428], [5.721, 1.333, 22.33], [9.529, 1.326, 23.846], [8.384, 3.082, 23.433], [2.287, 6.425, 14.948], [1.881, 3.084, 21.838], [4.763, 4.881, 18.301], [1.341, 1.316, 16.485], [7.136, 3.081, 21.847], [6.034, 1.413, 20.175], [9.857, 3.084, 22.043], [1.535, 10.227, 18.149], [2.495, 10.062, 19.85], [9.85, 10.081, 22.03], [7.09, 8.33, 23.797], [1.77, 2.982, 19.731], [1.881, 10.078, 21.838], [1.885, 6.58, 21.838], [7.177, 3.262, 19.713], [7.655, 6.763, 19.63], [4.275, 1.335, 23.85], [4.673, 8.033, 18.451], [3.133, 6.58, 23.426], [3.452, 6.51, 17.803], [4.686, 1.262, 18.109], [1.985, 6.346, 19.621], [4.357, 9.961, 18.948], [5.735, 4.586, 20.159], [5.029, 8.18, 16.435], [0.472, 4.835, 22.324], [0.884, 2.771, 15.292], [1.838, 8.332, 23.795], [0.591, 0.079, 14.962], [6.023, 8.313, 20.119], [8.384, 10.08, 23.427], [7.087, 1.335, 23.806], [10.138, 10.005, 19.033], [8.573, 1.027, 19.38], [4.277, 4.826, 23.845], [0.47, 8.334, 22.32], [5.719, 8.332, 22.326], [6.03, 6.469, 18.446], [0.631, 6.596, 18.232], [5.706, 3.068, 18.043], [9.817, 1.018, 17.412], [3.104, 4.591, 19.386], [1.184, 2.825, 17.908], [3.418, 1.343, 16.647], [8.465, 4.664, 12.485], [8.468, 4.807, 15.082], [6.73, 3.325, 15.607], [4.95, 4.956, 16.206], [8.903, 1.672, 18.147], [7.502, 8.75, 15.984], [0.447, 2.245, 13.051], [6.667, 8.925, 12.988], [3.163, 8.031, 19.853], [0.063, 9.516, 14.335], [10.198, 4.332, 16.769], [2.946, 1.176, 9.686], [6.291, 0.385, 11.241], [9.171, 9.388, 14.073], [8.3, 4.901, 19.806], [8.482, 8.775, 19.607]]}, "structure_after_r2SCAN": {"cell_angstrom": [10.5, 10.5, 29.0], "elements": "O Si Si O O Si Si O O Si O O O O O O Si Si O O O O O Si O O O O O Si O O Si Si Si O O O O O Si O Si O O Si O Si O O O O O O Si Si Si O Si O Si O O O O O Si Si Si O O O O O Hf O O O O O Hf O Hf O Hf O O O O Hf O O O O O Hf O Hf Hf O Hf O O Hf Hf O O O O Hf O O Hf O O Hf Hf O Hf Hf O Hf Hf O O O Hf O O O O Hf O Hf O O Hf Hf O O O O O O O O O Sr O B Sr Sr O O B Sr Sr Sr O O O", "tags": "10001001011011011111001100001111101001110010110010011001110010110010011122221221212122121122222112222121121211221221121211111121211221122211111111111111111111111", "positions_angstrom": [[1.694, 2.676, 10.817], [0.858, 0.258, 6.536], [0.683, 7.931, 6.188], [0.767, 7.976, 7.818], [6.979, 2.391, 13.238], [5.648, 7.048, 6.442], [1.409, 3.101, 6.601], [5.162, 2.082, 9.958], [6.904, 7.275, 5.39], [5.515, 3.628, 9.999], [0.593, 0.015, 11.942], [8.52, 2.298, 8.063], [5.07, 6.773, 13.584], [6.945, 8.909, 9.514], [2.857, 6.079, 7.908], [4.516, 9.749, 9.549], [0.85, 6.746, 14.284], [7.303, 3.434, 12.088], [8.662, 7.678, 11.315], [2.121, 9.012, 9.981], [10.346, 3.455, 6.342], [1.143, 9.414, 5.654], [9.91, 8.797, 17.07], [9.893, 10.346, 10.949], [4.306, 6.373, 5.786], [8.108, 4.556, 6.842], [7.948, 8.412, 7.475], [8.141, 2.042, 5.59], [8.497, 10.052, 11.733], [8.993, 2.487, 9.614], [10.015, 3.756, 9.623], [1.735, 5.131, 9.921], [8.365, 8.535, 12.713], [8.178, 8.204, 5.854], [5.539, 7.739, 12.409], [1.36, 10.481, 8.058], [1.685, 6.778, 5.66], [4.254, 4.497, 9.471], [4.312, 8.713, 11.867], [0.887, 8.256, 13.732], [8.206, 0.493, 6.144], [6.148, 6.028, 7.59], [8.886, 5.534, 13.612], [6.993, 0.261, 7.238], [0.024, 5.684, 13.348], [3.691, 8.618, 10.316], [1.627, 2.932, 8.188], [8.802, 3.104, 6.667], [10.052, 9.261, 9.724], [5.395, 8.51, 7.172], [6.852, 3.969, 9.093], [9.812, 1.177, 9.996], [3.702, 7.008, 10.117], [9.749, 0.4, 6.658], [2.838, 5.842, 6.314], [1.142, 3.642, 9.699], [7.517, 7.454, 10.198], [6.218, 7.012, 11.11], [6.639, 9.308, 7.907], [1.596, 1.596, 5.968], [10.063, 7.214, 17.111], [2.412, 4.269, 6.028], [8.253, 7.045, 13.673], [7.939, 2.515, 10.851], [9.667, 7.594, 5.664], [8.064, 9.692, 5.149], [3.17, 5.682, 9.415], [0.899, 9.18, 8.909], [7.376, 5.182, 8.159], [8.042, 6.282, 9.186], [10.404, 6.693, 15.616], [5.931, 4.086, 11.5], [4.681, 6.446, 21.78], [4.351, 8.196, 23.591], [3.202, 9.946, 23.165], [7.16, 4.696, 23.545], [8.599, 6.637, 17.492], [9.604, 8.199, 23.588], [7.202, 9.95, 21.586], [8.397, 2.731, 17.638], [0.538, 1.197, 22.059], [0.793, 1.012, 19.958], [5.795, 4.696, 22.067], [0.762, 8.529, 19.911], [3.205, 2.946, 23.163], [1.907, 4.702, 23.541], [3.364, 1.47, 19.325], [7.208, 6.44, 21.584], [0.822, 4.645, 19.993], [6.998, 10.006, 19.417], [4.678, 2.946, 21.772], [4.677, 9.949, 21.781], [9.929, 6.45, 21.776], [1.906, 1.197, 23.531], [9.603, 4.702, 23.592], [4.165, 6.459, 15.343], [6.551, -0.112, 17.484], [8.458, 6.447, 23.168], [5.793, 1.199, 22.07], [9.601, 1.192, 23.587], [8.456, 2.948, 23.174], [2.318, 6.237, 14.667], [1.953, 2.95, 21.579], [4.832, 4.747, 18.075], [1.43, 1.18, 16.258], [7.208, 2.947, 21.587], [6.099, 1.278, 19.922], [9.929, 2.951, 21.783], [1.606, 10.089, 17.896], [2.562, 9.931, 19.595], [9.923, 9.947, 21.77], [7.162, 8.196, 23.537], [1.853, 2.846, 19.484], [1.953, 9.944, 21.578], [1.957, 6.446, 21.579], [7.256, 3.128, 19.465], [7.708, 6.622, 19.378], [4.347, 1.201, 23.591], [4.721, 7.9, 18.21], [3.205, 6.446, 23.166], [3.501, 6.363, 17.542], [4.757, 1.127, 17.869], [2.035, 6.212, 19.367], [4.415, 9.827, 18.686], [5.824, 4.474, 19.913], [5.049, 8.044, 16.2], [0.544, 4.701, 22.064], [0.942, 2.651, 15.098], [1.91, 8.199, 23.536], [0.744, -0.091, 14.773], [6.083, 8.181, 19.864], [8.456, 9.946, 23.167], [7.159, 1.201, 23.546], [10.202, 9.868, 18.786], [8.636, 0.891, 19.126], [4.349, 4.692, 23.586], [0.542, 8.2, 22.06], [5.791, 8.198, 22.067], [6.089, 6.342, 18.187], [0.688, 6.46, 17.97], [5.776, 2.937, 17.827], [9.888, 0.884, 17.16], [3.174, 4.46, 19.152], [1.247, 2.68, 17.683], [3.511, 1.233, 16.396], [8.38, 4.615, 12.346], [8.542, 4.672, 14.917], [6.807, 3.193, 15.481], [5.014, 4.812, 15.988], [8.976, 1.535, 17.893], [7.523, 8.604, 15.819], [0.471, 2.171, 12.904], [6.693, 8.833, 12.953], [3.218, 7.89, 19.597], [0.169, 9.39, 14.115], [10.293, 4.217, 16.585], [3.034, 1.163, 9.528], [6.244, 0.361, 11.298], [9.256, 9.29, 13.944], [8.372, 4.768, 19.532], [8.542, 8.637, 19.35]]}, "run_times": ["melt and quench of 2 cells with the learned potential PET-MAD, 64 runs (161 atoms): 2,542 to 6,473 s each on 4 vCPUs (AMD EPYC, Intel Xeon).", "r²SCAN relaxation, 127 runs (161 atoms): 115 to 875 s each on 16 vCPUs (AMD EPYC, Intel Xeon).", "HSE06 single point, 4 runs (161 atoms): 391 to 465 s each on 16 vCPUs (AMD EPYC)."]}